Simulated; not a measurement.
{"formula": "Ba6As2NBr3", "space_group": "C2/m", "property": "band gap", "method": {"name": "HSE06, without phonons or spin–orbit coupling, but for the values that name the coupling", "program": "dft", "known_error": "In our tests on 150 semiconductors to which it gave 1 to 4 eV, HSE06 missed the measured gap by 0.3 eV on average, and was up to about 1 eV too narrow in ionic ones."}, "notes": ["HSE06's band edges were sought on its k-mesh, at points where the ground state's bands lie at or near their edges, and where its own levels pointed to a narrower gap. So a place that symmetry doesn't fix is usually taken from those bands, and is only rough.", "Coordinates of k are in the reciprocal axes of the conventional cell."], "values": {"band_gap_eV": 1.78, "gap_type": "indirect", "valence_top_at": "near k = (0.62, 0, −0.47)", "conduction_bottom_at": "zone-boundary point k = (0, 1, 0)", "least_direct_gap_eV": 1.83, "least_direct_gap_at": "zone-boundary point k = (0, 1, 0)", "band_gap_with_spin_orbit_eV": 1.77}, "structure": {"cell": {"a": 7.863, "b": 13.63, "c": 8.267, "beta": 108.7}, "sites": [["Ba", "4i", 0.2292, 0, 0.7959], ["Ba", "8j", 0.2198, 0.1505, 0.2066], ["As", "4g", 0, 0.3336, 0], ["N", "2a", 0, 0, 0], ["Br", "2d", 0, 0.5, 0.5], ["Br", "4h", 0, 0.1716, 0.5]], "relaxed_in": "r²SCAN+rVV10", "starting_structure": "a calculated one from the Alexandria database"}, "ground_state": {"method": "r²SCAN+rVV10", "program": "dft", "energy_above_hull_meV_per_atom": 32, "band_gap_eV": 1.34, "magnetic_order": "none"}, "notes_on_the_results": {"notes": ["The gap with spin–orbit coupling is HSE06's, less the 0.01 eV that the coupling takes from the gap in r²SCAN on this structure."]}, "run_times": {"this_property": ["HSE06 single point with band energies (12 atoms, 36 k-points, bands at 6 k-points): 18 s on 32 vCPUs (Intel Xeon).", "r²SCAN single point, 2 runs (12 atoms): 11 s (3×3×3 k-mesh) and 20 s (100 k-points) on 4 vCPUs (Intel Xeon).", "r²SCAN single point with band energies, 3 runs (12 atoms, 3×3×3 k-mesh): from 5 s (bands at 50 k-points) to 13 s (bands at 82 k-points) on 16 vCPUs, summing to 26 s.", "r²SCAN+SOC single point with band energies (12 atoms, 3×3×3 k-mesh, with a search for the band edges over many further k-points): 26 s on 16 vCPUs (Intel Xeon).", "Together these used 26 vCPU-minutes.", "Of these, the runs added for a study of the band edges with spin–orbit coupling (methods run: r²SCAN, r²SCAN+SOC) used 16 vCPU-minutes.", "A calculation may also rest on runs that weren't added for it."]}}